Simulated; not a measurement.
{"formula": "LiSrBS3", "space_group": "Pnma", "property": "electronic permittivity and Born charges", "method": {"name": "HSE06 perturbation theory, with the ions held, on the structure from r²SCAN", "program": "dft", "known_error": "In our tests of HSE06 on 19 crystals without moments, the electronic permittivity was typically 2% from the measured one, and at worst 35% too low."}, "notes": ["Those differ slightly, which adds to the error of any difference between the runs, and can by itself fail a check.", "The indices and the reflectance, at normal incidence, hold well below the gap and above the vibrations, and the polarisability is by Clausius and Mossotti's relation. A single permittivity is a mean over directions, and the single index and the reflectance follow from the mean electronic permittivity. The principal indices are listed lowest first, and the birefringence is their spread.", "Tensors have x along a and y in the plane of a and b, and a Born tensor is that of the atom at its site's listed position, with a row for each direction of the field. An element's sites are numbered in the structure's order.", "The remaining notes are on the crystal's structure and ground state.", "The gap in r²SCAN is typically 20 to 30% too narrow, by our tests."], "caution": "Some of these results are doubtful; see the notes after them.", "structure": {"cell": {"a": 7.554, "b": 9.118, "c": 7.071}, "sites": [["Li", "4a", 0, 0, 0], ["Sr", "4c", 0.1422, 0.25, 0.4725], ["B", "4c", 0.2135, 0.25, 0.0385], ["S", "4c", 0.023, 0.25, 0.878], ["S", "8d", 0.1969, 0.5793, 0.6321]], "relaxed_in": "r²SCAN", "starting_structure": "a measured one from the Crystallography Open Database"}, "values": {"electronic_permittivity": 4.21, "refractive_index": 2.05, "principal_refractive_indices": [1.998, 2.028, 2.124], "birefringence": 0.126, "reflectance_below_the_gap": 0.119, "electronic_polarisability_Å3_per_formula_unit": 15.0, "electronic_permittivity_tensor": [[4.11, 0, 0], [0, 4.51, 0], [0, 0, 3.99]], "born_charges_e": [{"site": "Li", "mean": 1.14, "tensor": [[1.17, 0.32, -0.11], [0.29, 1.27, 0.19], [-0.06, 0.13, 0.98]]}, {"site": "Sr", "mean": 2.5, "tensor": [[2.66, 0, 0.23], [0, 2.28, 0], [-0.26, 0, 2.56]]}, {"site": "B", "mean": 1.48, "tensor": [[1.3, 0, 1.32], [0, 2.32, 0], [1.27, 0, 0.82]]}, {"site": "S1", "mean": -1.73, "tensor": [[-2.06, 0, -0.44], [0, -1.32, 0], [-0.52, 0, -1.83]]}, {"site": "S2", "mean": -1.69, "tensor": [[-1.54, -0.23, 0.19], [-0.36, -2.28, 0.2], [0.22, 0.15, -1.26]]}]}, "ground_state": {"method": "r²SCAN", "program": "dft", "energy_above_hull_meV_per_atom": 0, "magnetic_order": "none"}, "notes_on_the_results": {"notes": ["The field's k-mesh was a little too coarse. So HSE06's response is corrected by two thirds of the change that r²SCAN shows from that mesh to a converged one, since HSE06's electronic permittivity changed by about that share in our tests. Uncorrected, the mean electronic permittivity is 4.18.", "The structure's stability wasn't tested in HSE06. In r²SCAN a vibration at Γ is imaginary, at 65i cm⁻¹."]}, "run_times": {"this_property": ["HSE06 single point (24 atoms, 12 k-points): 35 s on 16 vCPUs (Intel Xeon).", "HSE06 DFPT permittivity and Born charges with their ground state (24 atoms, 12 k-points): 14 min on 32 vCPUs (Intel Xeon).", "r²SCAN DFPT permittivity and Born charges with their ground state (24 atoms, 12 k-points): 66 s on 16 vCPUs (Intel Xeon).", "r²SCAN DFPT permittivity and Born charges with their ground state (24 atoms, 36 k-points, further k-points of its own for the field's response): 14 s on 16 vCPUs (AMD EPYC).", "Together these used 7.7 vCPU-hours."]}}